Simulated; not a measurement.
{"formula": "CsTlPdBr4", "space_group": "Pmmm", "property": "spin–orbit splittings at the band edges", "method": {"name": "r²SCAN with spin–orbit coupling", "program": "dft", "known_error": "In our tests on 11 semiconductors with no atom heavier than tellurium, r²SCAN's split-off energies were typically 5% under the measured ones (in Carrier and Wei, arXiv:cond-mat/0403409), while its gaps are usually too narrow, and its spin splittings have had only one test against measurement (Sakano et al., arXiv:1205.3005)."}, "notes": ["The bands, and so the gap, were made self-consistent with spin–orbit coupling, with no atom moved.", "The crystal has an inversion, which with time reversal keeps every level twofold, so no band's spins are split.", "Coordinates of k are in the reciprocal axes of the conventional cell.", "The remaining notes are on the crystal's structure and ground state.", "In our tests on compounds of Rh, Ir, Pd, Pt or Au with oxygen or a halogen, the gap in r²SCAN+rVV10 was typically 30 to 50% narrower than HSE06's, which may itself be too wide."], "structure": {"cell": {"a": 4.473, "b": 7.353, "c": 7.883}, "sites": [["Cs", "1a", 0, 0, 0], ["Tl", "1g", 0, 0.5, 0.5], ["Pd", "1d", 0.5, 0, 0.5], ["Br", "4v", 0.5, 0.2386, 0.282]], "relaxed_in": "r²SCAN+rVV10", "starting_structure": "a calculated one from the Open Quantum Materials Database"}, "values": {"r²SCAN_gap_without_the_coupling_eV": 1.39, "r²SCAN_gap_with_the_coupling_eV": 1.3, "valence_top_at": "zone-boundary point k = (0, 0, 0.5)", "conduction_bottom_at": "zone-boundary point k = (0, 0.5, 0.5)", "valence_spin_splitting_meV": 0, "valence_spin_splitting_coefficient_α_eV_Å": 0, "conduction_spin_splitting_meV": 0, "conduction_spin_splitting_coefficient_α_eV_Å": 0}, "ground_state": {"method": "r²SCAN+rVV10", "program": "dft", "energy_above_hull_meV_per_atom": 36, "magnetic_order": "none"}, "notes_on_the_results": {"notes": ["Without the coupling, the valence edge at the zone-boundary point k = (0.5, 0.5, 0) has three levels within 319 meV. With it, the second pair of levels there lies 188 meV lower than the first, and the third 440 meV lower. The closest fit to one threefold level has a split-off energy of 276 meV. That doesn't count as a value, since levels so far apart may be unrelated, and fit by chance.", "Without the coupling, the conduction edge isn't a threefold level that lies clear of the other bands, so it gets no split-off energy."]}, "run_times": {"this_property": ["r²SCAN single point, 2 runs (7 atoms): 5 s (45 k-points) and 8 s (160 k-points) on 4 vCPUs (Intel Xeon).", "r²SCAN single point with band energies, 3 runs (7 atoms, 45 k-points): from 6 s (bands at 7 k-points) to 9 s (bands at 69 k-points) on 4 vCPUs (Intel Xeon), summing to 23 s.", "r²SCAN+SOC single point with band energies (7 atoms, 45 k-points, with a search for the band edges over many further k-points): 6 s on 16 vCPUs (Intel Xeon).", "Together these used 4.0 vCPU-minutes."]}}